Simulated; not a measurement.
{"material": "amorphous Si₀.₇Al₀.₃O₁.₃₅N₀.₃₄ on GaN", "family": "amorphous insulators on GaN and silicon carbide", "design": {"channel": "GaN", "host": "Si", "guest": "Al", "share": 0.3, "nitrogen": 0.2}, "what": "one periodic stack of amorphous Si₀.₇Al₀.₃O₁.₃₅N₀.₃₄ and GaN(0001), with two interfaces", "formula": "Al14Ga120H18N138O69Si33", "method": "Quenched from the melt with the learned potential PET-MAD, and partly relaxed in r²SCAN with the channel's inner planes held. The barriers use this stack's line-up, HSE06 edges for the channel, and dielectric-dependent PBE0 edges for the vibrating glass. The channel is two mirrored halves, whose backs are capped with hydrogen and face each other across a gap.", "check_against_measurements": {"summary": "Barriers for holes were compared with 18 photoemission values from three groups, mostly of simple oxides on GaN. A change of insulator within one group's values was 0.63 eV off, against 1.03 eV for predicting no change, but among the metal oxides alone it was hardly better than predicting no change. Barriers for electrons failed the same check (1.6 eV off, no better than no change), and oxynitrides, the interface's own dipole and the other properties are unchecked.", "properties": {"barrier for holes": {"bar": "missed, with an error in a change of 0.63 eV, where 0.5 was allowed and predicting no change gives 1.03", "least_change_taken_as_resolved": "0.65 eV"}}, "failed": {"barrier for electrons": "an error in a change of 1.63 eV, against a bar of 0.50 and 1.60 for predicting no change"}}, "known_limit": "Against 12 measured cases on GaN and SiC, ten of this method's conduction edges were within about 0.8 eV, as often high as low. MgO's was about 3 eV too low, and that of an oxide of Al and Ti 1.5 eV too high. So a change in the barrier for electrons between insulators was no better than predicting none.", "caveats": ["By our own rule, a cell is partly crystallised if its cations' strongest Bragg peak is over half a perfect crystal's. Glassy ones have 0.15 to 0.4 of it, and some lie between.", "The hybrid's gaps of these glasses can miss those of real films by about 2 eV either way. Silica's is 9.9 eV against a measured 8.9 (Afanas'ev and Stesmans, 2000), and MgO's barriers on GaN are 2.3 eV for holes and 0.1 for electrons, against a measured 1.2 and 2.8 (Supardan and colleagues, 2019)."], "against_photoemission": "This very pair wasn't compared. In the check's SiO₂ on GaN, the barrier for holes is within 0.1 eV of the median of 2 series of measurements (whose values span 1.2 eV). Nitrogen moves the valence edge, and this design may miss by another amount.", "quench_ps": 13.8, "partly_crystallised": false, "strongest_bragg_peak_of_the_cations": 0.317, "barriers_ev": {"electrons": 4.222, "holes": -0.113}, "r2scan_gap_at_one_k_point_ev": 0.117, "largest_force_left_ev_angstrom": 0.056, "structure_from_learned_potential": {"lattice_angstrom": [[9.567, 5.524, 0.0], [-9.567, 5.524, 0.0], [0.0, 0.0, 46.972]], "sites_fractional": [["Ga", 0.9895, 0.4838, 0.5973], ["Ga", 0.1687, 0.8235, 0.5935], ["Ga", 0.0037, 0.9981, 0.5984], ["Ga", 0.1678, 0.3283, 0.5957], ["Ga", 0.3329, 0.6647, 0.5936], ["Ga", 0.3361, 0.1563, 0.5972], ["Ga", 0.4986, 0.5001, 0.5943], ["Ga", 0.6763, 0.831, 0.5965], ["Ga", 0.5072, 0.9958, 0.5976], ["Ga", 0.6771, 0.3553, 0.5991], ["Ga", 0.8215, 0.6568, 0.5964], ["Ga", 0.835, 0.161, 0.5966], ["N", 0.1601, 0.653, 0.5832], ["N", 0.3382, 0.9927, 0.583], ["N", 0.1726, 0.1638, 0.5841], ["N", 0.3297, 0.4961, 0.5825], ["N", 0.5042, 0.8283, 0.5832], ["N", 0.498, 0.3287, 0.5851], ["N", 0.6621, 0.6624, 0.581], ["N", 0.8399, 0.9998, 0.5821], ["N", 0.6688, 0.1739, 0.5861], ["N", 0.8417, 0.5023, 0.5811], ["N", 0.998, 0.8266, 0.5855], ["N", 0.0026, 0.3268, 0.5834], ["Ga", 0.1646, 0.6637, 0.5412], ["Ga", 0.335, 0.9999, 0.5414], ["Ga", 0.1671, 0.1659, 0.542], ["Ga", 0.3327, 0.4991, 0.5409], ["Ga", 0.5016, 0.8334, 0.5415], ["Ga", 0.5003, 0.3323, 0.5422], ["Ga", 0.6665, 0.667, 0.5406], ["Ga", 0.8343, 0.0002, 0.5414], ["Ga", 0.6672, 0.1686, 0.5431], ["Ga", 0.8341, 0.4999, 0.5409], ["Ga", 0.9984, 0.8324, 0.5423], ["Ga", 0.0001, 0.3326, 0.5417], ["N", 0.0, 0.5, 0.5284], ["N", 0.1667, 0.8333, 0.5284], ["N", 0.0, 0.0, 0.5284], ["N", 0.1667, 0.3333, 0.5284], ["N", 0.3333, 0.6667, 0.5284], ["N", 0.3333, 0.1667, 0.5284], ["N", 0.5, 0.5, 0.5284], ["N", 0.6667, 0.8333, 0.5284], ["N", 0.5, 0.0, 0.5284], ["N", 0.6667, 0.3333, 0.5284], ["N", 0.8333, 0.6667, 0.5284], ["N", 0.8333, 0.1667, 0.5284], ["Ga", 0.0, 0.5, 0.4867], ["Ga", 0.1667, 0.8333, 0.4867], ["Ga", 0.0, 0.0, 0.4867], ["Ga", 0.1667, 0.3333, 0.4867], ["Ga", 0.3333, 0.6667, 0.4867], ["Ga", 0.3333, 0.1667, 0.4867], ["Ga", 0.5, 0.5, 0.4867], ["Ga", 0.6667, 0.8333, 0.4867], ["Ga", 0.5, 0.0, 0.4867], ["Ga", 0.6667, 0.3333, 0.4867], ["Ga", 0.8333, 0.6667, 0.4867], ["Ga", 0.8333, 0.1667, 0.4867], ["N", 0.1667, 0.6667, 0.4731], ["N", 0.3333, 1.0, 0.4731], ["N", 0.1667, 0.1667, 0.4731], ["N", 0.3333, 0.5, 0.4731], ["N", 0.5, 0.8333, 0.4731], ["N", 0.5, 0.3333, 0.4731], ["N", 0.6667, 0.6667, 0.4731], ["N", 0.8333, 1.0, 0.4731], ["N", 0.6667, 0.1667, 0.4731], ["N", 0.8333, 0.5, 0.4731], ["N", 0.0, 0.8333, 0.4731], ["N", 1.0, 0.3333, 0.4731], ["Ga", 0.1667, 0.6667, 0.4314], ["Ga", 0.3333, 1.0, 0.4314], ["Ga", 0.1667, 0.1667, 0.4314], ["Ga", 0.3333, 0.5, 0.4314], ["Ga", 0.5, 0.8333, 0.4314], ["Ga", 0.5, 0.3333, 0.4314], ["Ga", 0.6667, 0.6667, 0.4314], ["Ga", 0.8333, 1.0, 0.4314], ["Ga", 0.6667, 0.1667, 0.4314], ["Ga", 0.8333, 0.5, 0.4314], ["Ga", 0.0, 0.8333, 0.4314], ["Ga", 1.0, 0.3333, 0.4314], ["N", 0.0, 0.5, 0.4178], ["N", 0.1667, 0.8333, 0.4178], ["N", 0.0, 0.0, 0.4178], ["N", 0.1667, 0.3333, 0.4178], ["N", 0.3333, 0.6667, 0.4178], ["N", 0.3333, 0.1667, 0.4178], ["N", 0.5, 0.5, 0.4178], ["N", 0.6667, 0.8333, 0.4178], ["N", 0.5, 0.0, 0.4178], ["N", 0.6667, 0.3333, 0.4178], ["N", 0.8333, 0.6667, 0.4178], ["N", 0.8333, 0.1667, 0.4178], ["Ga", 0.0, 0.5, 0.3762], ["Ga", 0.1667, 0.8333, 0.3762], ["Ga", 0.0, 0.0, 0.3762], ["Ga", 0.1667, 0.3333, 0.3762], ["Ga", 0.3333, 0.6667, 0.3762], ["Ga", 0.3333, 0.1667, 0.3762], ["Ga", 0.5, 0.5, 0.3762], ["Ga", 0.6667, 0.8333, 0.3762], ["Ga", 0.5, 0.0, 0.3762], ["Ga", 0.6667, 0.3333, 0.3762], ["Ga", 0.8333, 0.6667, 0.3762], ["Ga", 0.8333, 0.1667, 0.3762], ["N", 0.1667, 0.6667, 0.3625], ["N", 0.3333, 1.0, 0.3625], ["N", 0.1667, 0.1667, 0.3625], ["N", 0.3333, 0.5, 0.3625], ["N", 0.5, 0.8333, 0.3625], ["N", 0.5, 0.3333, 0.3625], ["N", 0.6667, 0.6667, 0.3625], ["N", 0.8333, 1.0, 0.3625], ["N", 0.6667, 0.1667, 0.3625], ["N", 0.8333, 0.5, 0.3625], ["N", 0.0, 0.8333, 0.3625], ["N", 1.0, 0.3333, 0.3625], ["H", 0.3333, 1.0, 0.3408], ["H", 0.1667, 0.1667, 0.3408], ["H", 0.3333, 0.5, 0.3408], ["H", 0.5, 0.8333, 0.3408], ["H", 0.6667, 0.6667, 0.3408], ["H", 0.6667, 0.1667, 0.3408], ["H", 0.8333, 0.5, 0.3408], ["H", 0.0, 0.8333, 0.3408], ["H", 1.0, 0.3333, 0.3408], ["Ga", 0.0038, 0.5114, 0.0009], ["Ga", 0.1779, 0.8439, 0.9999], ["Ga", 0.0057, 0.0077, 0.0014], ["Ga", 0.1695, 0.3383, 0.0017], ["Ga", 0.3364, 0.6697, 0.9995], ["Ga", 0.3403, 0.1763, 0.0007], ["Ga", 0.4999, 0.5078, 0.9998], ["Ga", 0.6722, 0.8365, 0.0014], ["Ga", 0.5083, 0.0148, 0.9964], ["Ga", 0.6774, 0.3362, 0.0003], ["Ga", 0.826, 0.6673, 0.9999], ["Ga", 0.8359, 0.1647, 0.0017], ["N", 0.1733, 0.6742, 0.0134], ["N", 0.3393, 0.0088, 0.0134], ["N", 0.173, 0.1742, 0.0153], ["N", 0.3323, 0.5051, 0.0145], ["N", 0.5017, 0.8397, 0.0107], ["N", 0.5101, 0.3419, 0.0122], ["N", 0.6668, 0.669, 0.0153], ["N", 0.8382, 0.0035, 0.0161], ["N", 0.6731, 0.1701, 0.0147], ["N", 0.8383, 0.5083, 0.0143], ["N", 0.0024, 0.8339, 0.011], ["N", 0.0012, 0.3401, 0.0119], ["Ga", 0.1681, 0.6678, 0.0554], ["Ga", 0.3349, 0.0015, 0.055], ["Ga", 0.1676, 0.1674, 0.056], ["Ga", 0.3337, 0.501, 0.0558], ["Ga", 0.5003, 0.8349, 0.0542], ["Ga", 0.5017, 0.3347, 0.0547], ["Ga", 0.6668, 0.6668, 0.0559], ["Ga", 0.8339, 0.0004, 0.0564], ["Ga", 0.6668, 0.1665, 0.0555], ["Ga", 0.8336, 0.501, 0.0556], ["Ga", 0.0001, 0.8329, 0.0546], ["Ga", 0.9998, 0.3339, 0.0552], ["N", 0.0, 0.5, 0.0689], ["N", 0.1667, 0.8333, 0.0689], ["N", 0.0, 0.0, 0.0689], ["N", 0.1667, 0.3333, 0.0689], ["N", 0.3333, 0.6667, 0.0689], ["N", 0.3333, 0.1667, 0.0689], ["N", 0.5, 0.5, 0.0689], ["N", 0.6667, 0.8333, 0.0689], ["N", 0.5, 0.0, 0.0689], ["N", 0.6667, 0.3333, 0.0689], ["N", 0.8333, 0.6667, 0.0689], ["N", 0.8333, 0.1667, 0.0689], ["Ga", 0.0, 0.5, 0.1106], ["Ga", 0.1667, 0.8333, 0.1106], ["Ga", 0.0, 0.0, 0.1106], ["Ga", 0.1667, 0.3333, 0.1106], ["Ga", 0.3333, 0.6667, 0.1106], ["Ga", 0.3333, 0.1667, 0.1106], ["Ga", 0.5, 0.5, 0.1106], ["Ga", 0.6667, 0.8333, 0.1106], ["Ga", 0.5, 0.0, 0.1106], ["Ga", 0.6667, 0.3333, 0.1106], ["Ga", 0.8333, 0.6667, 0.1106], ["Ga", 0.8333, 0.1667, 0.1106], ["N", 0.1667, 0.6667, 0.1242], ["N", 0.3333, 1.0, 0.1242], ["N", 0.1667, 0.1667, 0.1242], ["N", 0.3333, 0.5, 0.1242], ["N", 0.5, 0.8333, 0.1242], ["N", 0.5, 0.3333, 0.1242], ["N", 0.6667, 0.6667, 0.1242], ["N", 0.8333, 1.0, 0.1242], ["N", 0.6667, 0.1667, 0.1242], ["N", 0.8333, 0.5, 0.1242], ["N", 0.0, 0.8333, 0.1242], ["N", 1.0, 0.3333, 0.1242], ["Ga", 0.1667, 0.6667, 0.1659], ["Ga", 0.3333, 1.0, 0.1659], ["Ga", 0.1667, 0.1667, 0.1659], ["Ga", 0.3333, 0.5, 0.1659], ["Ga", 0.5, 0.8333, 0.1659], ["Ga", 0.5, 0.3333, 0.1659], ["Ga", 0.6667, 0.6667, 0.1659], ["Ga", 0.8333, 1.0, 0.1659], ["Ga", 0.6667, 0.1667, 0.1659], ["Ga", 0.8333, 0.5, 0.1659], ["Ga", 0.0, 0.8333, 0.1659], ["Ga", 1.0, 0.3333, 0.1659], ["N", 0.0, 0.5, 0.1795], ["N", 0.1667, 0.8333, 0.1795], ["N", 0.0, 0.0, 0.1795], ["N", 0.1667, 0.3333, 0.1795], ["N", 0.3333, 0.6667, 0.1795], ["N", 0.3333, 0.1667, 0.1795], ["N", 0.5, 0.5, 0.1795], ["N", 0.6667, 0.8333, 0.1795], ["N", 0.5, 0.0, 0.1795], ["N", 0.6667, 0.3333, 0.1795], ["N", 0.8333, 0.6667, 0.1795], ["N", 0.8333, 0.1667, 0.1795], ["Ga", 0.0, 0.5, 0.2212], ["Ga", 0.1667, 0.8333, 0.2212], ["Ga", 0.0, 0.0, 0.2212], ["Ga", 0.1667, 0.3333, 0.2212], ["Ga", 0.3333, 0.6667, 0.2212], ["Ga", 0.3333, 0.1667, 0.2212], ["Ga", 0.5, 0.5, 0.2212], ["Ga", 0.6667, 0.8333, 0.2212], ["Ga", 0.5, 0.0, 0.2212], ["Ga", 0.6667, 0.3333, 0.2212], ["Ga", 0.8333, 0.6667, 0.2212], ["Ga", 0.8333, 0.1667, 0.2212], ["N", 0.1667, 0.6667, 0.2348], ["N", 0.3333, 1.0, 0.2348], ["N", 0.1667, 0.1667, 0.2348], ["N", 0.3333, 0.5, 0.2348], ["N", 0.5, 0.8333, 0.2348], ["N", 0.5, 0.3333, 0.2348], ["N", 0.6667, 0.6667, 0.2348], ["N", 0.8333, 1.0, 0.2348], ["N", 0.6667, 0.1667, 0.2348], ["N", 0.8333, 0.5, 0.2348], ["N", 0.0, 0.8333, 0.2348], ["N", 1.0, 0.3333, 0.2348], ["H", 0.3333, 1.0, 0.2565], ["H", 0.1667, 0.1667, 0.2565], ["H", 0.3333, 0.5, 0.2565], ["H", 0.5, 0.8333, 0.2565], ["H", 0.6667, 0.6667, 0.2565], ["H", 0.6667, 0.1667, 0.2565], ["H", 0.8333, 0.5, 0.2565], ["H", 0.0, 0.8333, 0.2565], ["H", 1.0, 0.3333, 0.2565], ["N", 0.8894, 0.469, 0.8075], ["N", 0.0147, 0.0528, 0.9626], ["O", 0.4713, 0.8861, 0.8191], ["O", 0.3128, 0.8881, 0.8608], ["O", 0.6631, 0.4921, 0.7292], ["O", 0.5418, 0.3205, 0.6547], ["O", 0.2579, 0.4238, 0.8573], ["Al", 0.156, 0.9462, 0.6504], ["Si", 0.8495, 0.9928, 0.9506], ["N", 0.7986, 0.0359, 0.7304], ["Si", 0.6155, 0.5596, 0.9417], ["O", 0.358, 0.0909, 0.9115], ["Al", 0.8442, 0.5052, 0.9451], ["O", 0.3929, 0.0792, 0.8158], ["N", 0.1413, 0.9763, 0.7722], ["N", 0.837, 0.1283, 0.6365], ["Al", 0.196, 0.3141, 0.813], ["O", 0.8341, 0.1846, 0.7773], ["O", 0.9782, 0.8698, 0.8198], ["Si", 0.4341, 0.9868, 0.8375], ["Si", 0.1913, 0.5151, 0.8721], ["Al", 0.9395, 0.3574, 0.7849], ["Si", 0.3195, 0.5048, 0.6498], ["Si", 0.0331, 0.9925, 0.7951], ["O", 0.0104, 0.1258, 0.6881], ["O", 0.0099, 0.4564, 0.7553], ["O", 0.0062, 0.7308, 0.8645], ["Si", 0.5471, 0.8117, 0.8033], ["N", 0.3388, 0.8008, 0.6844], ["O", 0.3108, 0.9336, 0.7339], ["O", 0.6214, 0.5901, 0.6815], ["O", 0.5419, 0.7845, 0.7167], ["N", 0.1366, 0.8734, 0.6858], ["O", 0.7129, 0.5221, 0.624], ["Si", 0.8003, 0.0332, 0.768], ["Si", 0.1622, 0.1863, 0.9491], ["Al", 0.3902, 0.9864, 0.9353], ["Si", 0.3972, 0.443, 0.8766], ["Al", 0.3263, 0.5031, 0.9429], ["O", 0.8982, 0.9697, 0.7761], ["O", 0.5665, 0.402, 0.93], ["O", 0.0207, 0.5885, 0.961], ["Si", 0.3524, 0.5461, 0.7663], ["N", 0.6148, 0.332, 0.8228], ["N", 0.8535, 0.3473, 0.8607], ["Si", 0.1369, 0.6059, 0.7482], ["Si", 0.3109, 0.7999, 0.889], ["O", 0.3693, 0.4901, 0.9078], ["Al", 0.3725, 0.6764, 0.707], ["N", 0.8855, 0.5192, 0.9076], ["N", 0.4878, 0.5528, 0.9622], ["O", 0.2883, 0.6303, 0.6351], ["O", 0.329, 0.5369, 0.6822], ["Si", 0.0327, 0.695, 0.6925], ["Si", 0.3019, 0.923, 0.6996], ["Al", 0.1354, 0.1919, 0.6616], ["O", 0.0337, 0.3513, 0.8165], ["O", 0.4264, 0.6711, 0.7894], ["O", 0.2396, 0.8502, 0.9602], ["O", 0.0721, 0.4256, 0.8964], ["Si", 0.4529, 0.2491, 0.8075], ["N", 0.5315, 0.0807, 0.9591], ["O", 0.4105, 0.0787, 0.6866], ["O", 0.1748, 0.7345, 0.7715], ["Si", 0.9809, 0.8593, 0.8538], ["O", 0.8673, 0.6317, 0.6918], ["Si", 0.8756, 0.1281, 0.7007], ["O", 0.5332, 0.9464, 0.6344], ["O", 0.3942, 0.2943, 0.8787], ["O", 0.754, 0.8257, 0.6305], ["Si", 0.6648, 0.0371, 0.6543], ["O", 0.2025, 0.8226, 0.6332], ["Si", 0.7023, 0.8774, 0.7129], ["O", 0.7665, 0.3478, 0.9645], ["O", 0.1128, 0.5596, 0.8489], ["Si", 0.4027, 0.1915, 0.666], ["Si", 0.8485, 0.2771, 0.6552], ["Al", 0.2384, 0.1215, 0.8873], ["O", 0.1865, 0.3441, 0.9611], ["O", 0.7623, 0.5943, 0.961], ["O", 0.2926, 0.2354, 0.6769], ["O", 0.9425, 0.7857, 0.9147], ["O", 0.5388, 0.5668, 0.8627], ["O", 0.7775, 0.7831, 0.7163], ["Si", 0.8121, 0.8085, 0.9042], ["Si", 0.7472, 0.4898, 0.811], ["O", 0.2745, 0.6295, 0.9554], ["Si", 0.6799, 0.6863, 0.8469], ["O", 0.1865, 0.3495, 0.6387], ["O", 0.4863, 0.292, 0.7723], ["O", 0.4265, 0.8849, 0.9126], ["O", 0.6776, 0.1886, 0.6614], ["Al", 0.8623, 0.9737, 0.6507], ["O", 0.6365, 0.7696, 0.8244], ["N", 0.2816, 0.5995, 0.7396], ["O", 0.796, 0.2473, 0.914], ["O", 0.3105, 0.1926, 0.9621], ["O", 0.3241, 0.6654, 0.8798], ["O", 0.905, 0.2804, 0.6878], ["O", 0.7034, 0.5355, 0.7815], ["O", 0.9027, 0.4029, 0.633], ["O", 0.4588, 0.5149, 0.6343], ["Si", 0.1737, 0.6944, 0.9449], ["O", 0.7566, 0.6083, 0.8328], ["O", 0.2337, 0.4111, 0.7817], ["O", 0.5668, 0.09, 0.8566], ["N", 0.0433, 0.0202, 0.6394], ["O", 0.3544, 0.3076, 0.818], ["O", 0.4748, 0.5179, 0.7537], ["O", 0.0847, 0.1375, 0.8108], ["Al", 0.6752, 0.2599, 0.8495], ["O", 0.0739, 0.6161, 0.6671], ["Si", 0.7287, 0.6216, 0.707], ["Si", 0.5749, 0.4523, 0.7597], ["Al", 0.5983, 0.4965, 0.6521], ["Si", 0.2062, 0.8866, 0.7614], ["O", 0.7394, 0.8483, 0.9656], ["N", 0.1576, 0.7276, 0.9098], ["Al", 0.7081, 0.1851, 0.9459], ["Si", 0.9704, 0.4376, 0.8345], ["O", 0.8107, 0.1155, 0.9612], ["O", 0.1059, 0.0006, 0.8672], ["Si", 0.2326, 0.7225, 0.6565], ["O", 0.0836, 0.6662, 0.722], ["O", 0.8345, 0.9567, 0.9168], ["N", 0.2033, 0.208, 0.9157], ["O", 0.6441, 0.9162, 0.7781], ["Al", 0.3969, 0.2597, 0.9249], ["Si", 0.9016, 0.3804, 0.8953], ["N", 0.7399, 0.9757, 0.6796], ["Si", 0.994, 0.6884, 0.8977], ["O", 0.3203, 0.0966, 0.6365], ["N", 0.8136, 0.8095, 0.868], ["O", 0.6713, 0.6742, 0.9163]]}, "structure_after_r2scan": {"lattice_angstrom": [[9.567, 5.524, 0.0], [-9.567, 5.524, 0.0], [0.0, 0.0, 46.972]], "sites_fractional": [["Ga", 0.9842, 0.4808, 0.5978], ["Ga", 0.1636, 0.8212, 0.594], ["Ga", 0.9978, 0.9952, 0.5991], ["Ga", 0.1635, 0.3257, 0.5962], ["Ga", 0.3287, 0.6622, 0.5943], ["Ga", 0.3316, 0.1542, 0.598], ["Ga", 0.4948, 0.4976, 0.5952], ["Ga", 0.6725, 0.829, 0.5975], ["Ga", 0.5008, 0.9924, 0.5977], ["Ga", 0.6735, 0.3518, 0.5998], ["Ga", 0.8155, 0.6529, 0.5973], ["Ga", 0.8291, 0.1572, 0.5973], ["N", 0.1562, 0.651, 0.5834], ["N", 0.3331, 0.9908, 0.5832], ["N", 0.1687, 0.1618, 0.5843], ["N", 0.3258, 0.4939, 0.5828], ["N", 0.5001, 0.8254, 0.5833], ["N", 0.4942, 0.3262, 0.5854], ["N", 0.6581, 0.6604, 0.5815], ["N", 0.8355, 0.9972, 0.5823], ["N", 0.6637, 0.1705, 0.586], ["N", 0.8366, 0.4999, 0.5816], ["N", 0.9931, 0.8236, 0.5856], ["N", 0.9978, 0.324, 0.5838], ["Ga", 0.1643, 0.6636, 0.5415], ["Ga", 0.3345, 0.9998, 0.5417], ["Ga", 0.1668, 0.1657, 0.5423], ["Ga", 0.3324, 0.499, 0.5413], ["Ga", 0.5013, 0.8329, 0.5419], ["Ga", 0.4998, 0.3319, 0.5427], ["Ga", 0.6661, 0.6668, 0.5411], ["Ga", 0.8339, 0.9999, 0.5418], ["Ga", 0.6665, 0.1682, 0.5433], ["Ga", 0.8337, 0.5, 0.5413], ["Ga", 0.9975, 0.832, 0.5427], ["Ga", 0.9995, 0.3322, 0.5421], ["N", 0.0, 0.5, 0.5284], ["N", 0.1667, 0.8333, 0.5284], ["N", 0.0, 0.0, 0.5284], ["N", 0.1667, 0.3333, 0.5284], ["N", 0.3333, 0.6667, 0.5284], ["N", 0.3333, 0.1667, 0.5284], ["N", 0.5, 0.5, 0.5284], ["N", 0.6667, 0.8333, 0.5284], ["N", 0.5, 0.0, 0.5284], ["N", 0.6667, 0.3333, 0.5284], ["N", 0.8333, 0.6667, 0.5284], ["N", 0.8333, 0.1667, 0.5284], ["Ga", 0.0, 0.5, 0.4867], ["Ga", 0.1667, 0.8333, 0.4867], ["Ga", 0.0, 0.0, 0.4867], ["Ga", 0.1667, 0.3333, 0.4867], ["Ga", 0.3333, 0.6667, 0.4867], ["Ga", 0.3333, 0.1667, 0.4867], ["Ga", 0.5, 0.5, 0.4867], ["Ga", 0.6667, 0.8333, 0.4867], ["Ga", 0.5, 0.0, 0.4867], ["Ga", 0.6667, 0.3333, 0.4867], ["Ga", 0.8333, 0.6667, 0.4867], ["Ga", 0.8333, 0.1667, 0.4867], ["N", 0.1667, 0.6667, 0.4731], ["N", 0.3333, 1.0, 0.4731], ["N", 0.1667, 0.1667, 0.4731], ["N", 0.3333, 0.5, 0.4731], ["N", 0.5, 0.8333, 0.4731], ["N", 0.5, 0.3333, 0.4731], ["N", 0.6667, 0.6667, 0.4731], ["N", 0.8333, 1.0, 0.4731], ["N", 0.6667, 0.1667, 0.4731], ["N", 0.8333, 0.5, 0.4731], ["N", 0.0, 0.8333, 0.4731], ["N", 1.0, 0.3333, 0.4731], ["Ga", 0.1667, 0.6667, 0.4314], ["Ga", 0.3333, 1.0, 0.4314], ["Ga", 0.1667, 0.1667, 0.4314], ["Ga", 0.3333, 0.5, 0.4314], ["Ga", 0.5, 0.8333, 0.4314], ["Ga", 0.5, 0.3333, 0.4314], ["Ga", 0.6667, 0.6667, 0.4314], ["Ga", 0.8333, 1.0, 0.4314], ["Ga", 0.6667, 0.1667, 0.4314], ["Ga", 0.8333, 0.5, 0.4314], ["Ga", 0.0, 0.8333, 0.4314], ["Ga", 1.0, 0.3333, 0.4314], ["N", 0.0, 0.5, 0.4178], ["N", 0.1667, 0.8333, 0.4178], ["N", 0.0, 0.0, 0.4178], ["N", 0.1667, 0.3333, 0.4178], ["N", 0.3333, 0.6667, 0.4178], ["N", 0.3333, 0.1667, 0.4178], ["N", 0.5, 0.5, 0.4178], ["N", 0.6667, 0.8333, 0.4178], ["N", 0.5, 0.0, 0.4178], ["N", 0.6667, 0.3333, 0.4178], ["N", 0.8333, 0.6667, 0.4178], ["N", 0.8333, 0.1667, 0.4178], ["Ga", 0.0, 0.5, 0.3762], ["Ga", 0.1667, 0.8333, 0.3762], ["Ga", 0.0, 0.0, 0.3762], ["Ga", 0.1667, 0.3333, 0.3762], ["Ga", 0.3333, 0.6667, 0.3762], ["Ga", 0.3333, 0.1667, 0.3762], ["Ga", 0.5, 0.5, 0.3762], ["Ga", 0.6667, 0.8333, 0.3762], ["Ga", 0.5, 0.0, 0.3762], ["Ga", 0.6667, 0.3333, 0.3762], ["Ga", 0.8333, 0.6667, 0.3762], ["Ga", 0.8333, 0.1667, 0.3762], ["N", 0.1667, 0.6667, 0.3625], ["N", 0.3333, 1.0, 0.3625], ["N", 0.1667, 0.1667, 0.3625], ["N", 0.3333, 0.5, 0.3625], ["N", 0.5, 0.8333, 0.3625], ["N", 0.5, 0.3333, 0.3625], ["N", 0.6667, 0.6667, 0.3625], ["N", 0.8333, 1.0, 0.3625], ["N", 0.6667, 0.1667, 0.3625], ["N", 0.8333, 0.5, 0.3625], ["N", 0.0, 0.8333, 0.3625], ["N", 1.0, 0.3333, 0.3625], ["H", 0.3333, 1.0, 0.3408], ["H", 0.1667, 0.1667, 0.3408], ["H", 0.3333, 0.5, 0.3408], ["H", 0.5, 0.8333, 0.3408], ["H", 0.6667, 0.6667, 0.3408], ["H", 0.6667, 0.1667, 0.3408], ["H", 0.8333, 0.5, 0.3408], ["H", 0.0, 0.8333, 0.3408], ["H", 1.0, 0.3333, 0.3408], ["Ga", 0.0025, 0.5121, 0.0005], ["Ga", 0.1771, 0.8442, 0.9999], ["Ga", 0.0049, 0.0092, 0.0012], ["Ga", 0.1692, 0.3389, 0.0015], ["Ga", 0.3355, 0.6702, 0.999], ["Ga", 0.3393, 0.1769, 0.9999], ["Ga", 0.4995, 0.5091, 0.9999], ["Ga", 0.6717, 0.837, 0.0014], ["Ga", 0.5068, 0.0158, 0.9965], ["Ga", 0.6762, 0.3366, 0.0003], ["Ga", 0.8254, 0.6682, 0.9997], ["Ga", 0.8347, 0.1652, 0.0015], ["N", 0.1726, 0.6746, 0.0135], ["N", 0.3383, 0.0097, 0.0135], ["N", 0.1728, 0.1752, 0.0153], ["N", 0.3315, 0.5061, 0.0146], ["N", 0.5013, 0.8402, 0.0109], ["N", 0.5091, 0.3423, 0.0123], ["N", 0.6669, 0.6702, 0.0155], ["N", 0.8377, 0.0049, 0.0162], ["N", 0.6727, 0.1709, 0.0149], ["N", 0.8377, 0.5092, 0.0144], ["N", 0.002, 0.8352, 0.0111], ["N", 0.0006, 0.3408, 0.012], ["Ga", 0.168, 0.6679, 0.0551], ["Ga", 0.3348, 0.0019, 0.0548], ["Ga", 0.1677, 0.1676, 0.0558], ["Ga", 0.3334, 0.5012, 0.0556], ["Ga", 0.5, 0.8348, 0.0539], ["Ga", 0.5014, 0.3346, 0.0544], ["Ga", 0.6669, 0.6669, 0.0558], ["Ga", 0.8338, 0.0006, 0.0563], ["Ga", 0.6668, 0.1665, 0.0554], ["Ga", 0.8335, 0.5011, 0.0554], ["Ga", 0.9999, 0.833, 0.0543], ["Ga", 0.9997, 0.334, 0.0548], ["N", 0.0, 0.5, 0.0689], ["N", 0.1667, 0.8333, 0.0689], ["N", 0.0, 0.0, 0.0689], ["N", 0.1667, 0.3333, 0.0689], ["N", 0.3333, 0.6667, 0.0689], ["N", 0.3333, 0.1667, 0.0689], ["N", 0.5, 0.5, 0.0689], ["N", 0.6667, 0.8333, 0.0689], ["N", 0.5, 0.0, 0.0689], ["N", 0.6667, 0.3333, 0.0689], ["N", 0.8333, 0.6667, 0.0689], ["N", 0.8333, 0.1667, 0.0689], ["Ga", 0.0, 0.5, 0.1106], ["Ga", 0.1667, 0.8333, 0.1106], ["Ga", 0.0, 0.0, 0.1106], ["Ga", 0.1667, 0.3333, 0.1106], ["Ga", 0.3333, 0.6667, 0.1106], ["Ga", 0.3333, 0.1667, 0.1106], ["Ga", 0.5, 0.5, 0.1106], ["Ga", 0.6667, 0.8333, 0.1106], ["Ga", 0.5, 0.0, 0.1106], ["Ga", 0.6667, 0.3333, 0.1106], ["Ga", 0.8333, 0.6667, 0.1106], ["Ga", 0.8333, 0.1667, 0.1106], ["N", 0.1667, 0.6667, 0.1242], ["N", 0.3333, 1.0, 0.1242], ["N", 0.1667, 0.1667, 0.1242], ["N", 0.3333, 0.5, 0.1242], ["N", 0.5, 0.8333, 0.1242], ["N", 0.5, 0.3333, 0.1242], ["N", 0.6667, 0.6667, 0.1242], ["N", 0.8333, 1.0, 0.1242], ["N", 0.6667, 0.1667, 0.1242], ["N", 0.8333, 0.5, 0.1242], ["N", 0.0, 0.8333, 0.1242], ["N", 1.0, 0.3333, 0.1242], ["Ga", 0.1667, 0.6667, 0.1659], ["Ga", 0.3333, 1.0, 0.1659], ["Ga", 0.1667, 0.1667, 0.1659], ["Ga", 0.3333, 0.5, 0.1659], ["Ga", 0.5, 0.8333, 0.1659], ["Ga", 0.5, 0.3333, 0.1659], ["Ga", 0.6667, 0.6667, 0.1659], ["Ga", 0.8333, 1.0, 0.1659], ["Ga", 0.6667, 0.1667, 0.1659], ["Ga", 0.8333, 0.5, 0.1659], ["Ga", 0.0, 0.8333, 0.1659], ["Ga", 1.0, 0.3333, 0.1659], ["N", 0.0, 0.5, 0.1795], ["N", 0.1667, 0.8333, 0.1795], ["N", 0.0, 0.0, 0.1795], ["N", 0.1667, 0.3333, 0.1795], ["N", 0.3333, 0.6667, 0.1795], ["N", 0.3333, 0.1667, 0.1795], ["N", 0.5, 0.5, 0.1795], ["N", 0.6667, 0.8333, 0.1795], ["N", 0.5, 0.0, 0.1795], ["N", 0.6667, 0.3333, 0.1795], ["N", 0.8333, 0.6667, 0.1795], ["N", 0.8333, 0.1667, 0.1795], ["Ga", 0.0, 0.5, 0.2212], ["Ga", 0.1667, 0.8333, 0.2212], ["Ga", 0.0, 0.0, 0.2212], ["Ga", 0.1667, 0.3333, 0.2212], ["Ga", 0.3333, 0.6667, 0.2212], ["Ga", 0.3333, 0.1667, 0.2212], ["Ga", 0.5, 0.5, 0.2212], ["Ga", 0.6667, 0.8333, 0.2212], ["Ga", 0.5, 0.0, 0.2212], ["Ga", 0.6667, 0.3333, 0.2212], ["Ga", 0.8333, 0.6667, 0.2212], ["Ga", 0.8333, 0.1667, 0.2212], ["N", 0.1667, 0.6667, 0.2348], ["N", 0.3333, 1.0, 0.2348], ["N", 0.1667, 0.1667, 0.2348], ["N", 0.3333, 0.5, 0.2348], ["N", 0.5, 0.8333, 0.2348], ["N", 0.5, 0.3333, 0.2348], ["N", 0.6667, 0.6667, 0.2348], ["N", 0.8333, 1.0, 0.2348], ["N", 0.6667, 0.1667, 0.2348], ["N", 0.8333, 0.5, 0.2348], ["N", 0.0, 0.8333, 0.2348], ["N", 1.0, 0.3333, 0.2348], ["H", 0.3333, 1.0, 0.2565], ["H", 0.1667, 0.1667, 0.2565], ["H", 0.3333, 0.5, 0.2565], ["H", 0.5, 0.8333, 0.2565], ["H", 0.6667, 0.6667, 0.2565], ["H", 0.6667, 0.1667, 0.2565], ["H", 0.8333, 0.5, 0.2565], ["H", 0.0, 0.8333, 0.2565], ["H", 1.0, 0.3333, 0.2565], ["N", 0.8759, 0.4626, 0.8076], ["N", 0.0133, 0.0579, 0.9629], ["O", 0.4541, 0.883, 0.8179], ["O", 0.3085, 0.8901, 0.8616], ["O", 0.6447, 0.4869, 0.7284], ["O", 0.5278, 0.3203, 0.659], ["O", 0.2512, 0.4246, 0.8589], ["Al", 0.147, 0.9431, 0.6511], ["Si", 0.8485, 0.9951, 0.9503], ["N", 0.7829, 0.0308, 0.731], ["Si", 0.6135, 0.563, 0.9418], ["O", 0.3529, 0.0936, 0.9113], ["Al", 0.8403, 0.505, 0.9451], ["O", 0.3801, 0.0806, 0.8169], ["N", 0.1261, 0.9719, 0.7712], ["N", 0.8218, 0.1214, 0.6371], ["Al", 0.1801, 0.3057, 0.8115], ["O", 0.8113, 0.1714, 0.7797], ["O", 0.9705, 0.865, 0.8195], ["Si", 0.4249, 0.9868, 0.8372], ["Si", 0.1832, 0.5161, 0.8722], ["Al", 0.9214, 0.3466, 0.7854], ["Si", 0.3083, 0.4997, 0.6505], ["Si", 0.0182, 0.9852, 0.7947], ["O", 0.9793, 0.1066, 0.6849], ["O", 0.9885, 0.4371, 0.7546], ["O", 0.9993, 0.7299, 0.8645], ["Si", 0.528, 0.8038, 0.8033], ["N", 0.3214, 0.7902, 0.6848], ["O", 0.288, 0.9145, 0.7343], ["O", 0.6066, 0.5948, 0.6814], ["O", 0.5243, 0.7759, 0.7181], ["N", 0.119, 0.8627, 0.6859], ["O", 0.7006, 0.5161, 0.6248], ["Si", 0.7812, 0.0232, 0.7689], ["Si", 0.1611, 0.1894, 0.9487], ["Al", 0.3879, 0.9921, 0.9352], ["Si", 0.3923, 0.4454, 0.8767], ["Al", 0.3261, 0.5069, 0.9432], ["O", 0.879, 0.96, 0.777], ["O", 0.565, 0.4046, 0.9307], ["O", 0.0179, 0.5909, 0.9614], ["Si", 0.3359, 0.5399, 0.7665], ["N", 0.6028, 0.3332, 0.8229], ["N", 0.8462, 0.3483, 0.8605], ["Si", 0.1119, 0.589, 0.7476], ["Si", 0.3065, 0.8017, 0.8895], ["O", 0.3725, 0.4896, 0.909], ["Al", 0.3556, 0.6679, 0.7078], ["N", 0.8798, 0.5211, 0.9078], ["N", 0.4881, 0.5588, 0.9628], ["O", 0.2764, 0.6236, 0.6354], ["O", 0.3128, 0.5274, 0.6829], ["Si", 0.0125, 0.6838, 0.6916], ["Si", 0.2832, 0.9106, 0.7001], ["Al", 0.1213, 0.1845, 0.6617], ["O", 0.0249, 0.3492, 0.8163], ["O", 0.4046, 0.659, 0.7911], ["O", 0.2376, 0.8518, 0.9607], ["O", 0.0647, 0.4284, 0.8966], ["Si", 0.4401, 0.2495, 0.808], ["N", 0.5285, 0.0843, 0.9597], ["O", 0.3927, 0.068, 0.6877], ["O", 0.1383, 0.7151, 0.7706], ["Si", 0.9737, 0.8578, 0.8535], ["O", 0.8477, 0.6257, 0.6905], ["Si", 0.8531, 0.1191, 0.7009], ["O", 0.5169, 0.9389, 0.6345], ["O", 0.3918, 0.2969, 0.8798], ["O", 0.7471, 0.8261, 0.6318], ["Si", 0.6484, 0.0292, 0.6543], ["O", 0.1946, 0.8209, 0.6334], ["Si", 0.6837, 0.8707, 0.7139], ["O", 0.7669, 0.349, 0.9652], ["O", 0.1063, 0.5597, 0.8485], ["Si", 0.3886, 0.1858, 0.6681], ["Si", 0.8312, 0.2693, 0.6552], ["Al", 0.2304, 0.1204, 0.8871], ["O", 0.1871, 0.3479, 0.9613], ["O", 0.76, 0.5953, 0.9614], ["O", 0.2709, 0.2197, 0.6789], ["O", 0.9386, 0.7891, 0.9147], ["O", 0.5335, 0.5691, 0.863], ["O", 0.7631, 0.7799, 0.717], ["Si", 0.8081, 0.8107, 0.9038], ["Si", 0.7358, 0.4886, 0.8104], ["O", 0.2712, 0.6311, 0.9559], ["Si", 0.6718, 0.688, 0.8464], ["O", 0.1765, 0.3436, 0.639], ["O", 0.4715, 0.2916, 0.7726], ["O", 0.4211, 0.8852, 0.9135], ["O", 0.6602, 0.1815, 0.6606], ["Al", 0.8543, 0.9728, 0.6531], ["O", 0.6217, 0.7707, 0.8251], ["N", 0.2632, 0.5932, 0.7403], ["O", 0.7909, 0.2497, 0.9142], ["O", 0.3082, 0.1957, 0.9618], ["O", 0.3164, 0.6646, 0.881], ["O", 0.8876, 0.2732, 0.6878], ["O", 0.6933, 0.5327, 0.7805], ["O", 0.884, 0.3936, 0.6324], ["O", 0.4475, 0.5096, 0.6349], ["Si", 0.1707, 0.6968, 0.9449], ["O", 0.7464, 0.6101, 0.8316], ["O", 0.2176, 0.3987, 0.78], ["O", 0.5632, 0.0889, 0.855], ["N", 0.0344, 0.0157, 0.6394], ["O", 0.3402, 0.3064, 0.8188], ["O", 0.4639, 0.5197, 0.7542], ["O", 0.07, 0.1298, 0.8105], ["Al", 0.6707, 0.2588, 0.8474], ["O", 0.0562, 0.609, 0.6653], ["Si", 0.7123, 0.6191, 0.707], ["Si", 0.561, 0.4504, 0.7596], ["Al", 0.5883, 0.4945, 0.6533], ["Si", 0.1785, 0.8705, 0.7611], ["O", 0.7415, 0.8512, 0.966], ["N", 0.1526, 0.7308, 0.9102], ["Al", 0.7051, 0.1863, 0.9459], ["Si", 0.9632, 0.4375, 0.8343], ["O", 0.8065, 0.1155, 0.9615], ["O", 0.0985, 0.9992, 0.8671], ["Si", 0.2182, 0.7157, 0.6566], ["O", 0.0583, 0.6434, 0.7202], ["O", 0.8312, 0.9588, 0.9168], ["N", 0.1974, 0.2089, 0.9153], ["O", 0.6236, 0.902, 0.7771], ["Al", 0.3959, 0.2687, 0.9221], ["Si", 0.8942, 0.382, 0.895], ["N", 0.716, 0.9681, 0.6804], ["Si", 0.9884, 0.6899, 0.8978], ["O", 0.3135, 0.0968, 0.6373], ["N", 0.8067, 0.8093, 0.8677], ["O", 0.6686, 0.6784, 0.9168]]}, "definitions": "The barrier for holes is the channel's valence edge less the insulator's, and that for electrons is the insulator's conduction edge less the channel's. By our own rule, the glass's valence edge passes over one filled level for every 20 anions, which in oxides usually puts it 0.2 to 0.7 eV under the highest, and with nitrogen can put it further. Its conduction edge passes over up to as many empty levels that are spread over fewer than ten atoms.", "run_times": ["r²SCAN and HSE06 on the channel's crystal (4 atoms): 11 s on 16 vCPUs (Intel Xeon).", "melt, quench and vibrations of the glass with PET-MAD, 6 runs (118 atoms): 1,729 to 2,228 s each on 4 vCPUs (AMD EPYC).", "r²SCAN relaxation of the glass in the DFT code, 6 runs (118 atoms): 76 to 259 s each on 16 vCPUs (AMD EPYC, Intel Xeon).", "levels of the glass in the DFT code, once with HSE06 and twice with dielectric-dependent PBE0, 6 runs (118 atoms): 146 to 494 s each on 16 vCPUs (AMD EPYC, Intel Xeon).", "melt and quench of the insulator on the channel with PET-MAD, 10 runs (302 atoms): 1,035 to 1,381 s each on 16 vCPUs (AMD EPYC, Intel Xeon).", "r²SCAN relaxation of the stack in the DFT code, 10 runs (392 atoms): 375 to 962 s each on 16 vCPUs (AMD EPYC, Intel Xeon)."]}